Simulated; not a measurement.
{"series": "On fluorides and fluorinated surfaces, a metal atom takes as many OiPr as its valence", "what_changes": "the surface", "about": "These values are gathered from the members' own records, and the series may have further members that aren't given here. A pair of members is compared in the methods that have both. The methods disagree on it if two put it in opposite orders, each by more than any stated margin, and it's otherwise too close to tell if one is within that margin. Signs are counted likewise. A percentage is null where the mean size is within the margin. Agreement between methods doesn't show that they're right.", "quantities": [{"quantity": "the energy to take up the last ligand from its acid, in eV", "methods_and_checks": ["A model of a step in thermal atomic layer etching. Materials and reagents are varied systematically, so this pair needn't be a known or workable etch. Each value is the energy of its equation's right side less the left, so a large positive one is a very unfavourable step. What isn't in square brackets is a gas. Each gas is the one written molecule, though some would condense or form dimers, as those of Al and Ga do strongly. Plane-wave PAW DFT, with no zero-point terms. Learned potentials proposed the structures, r²SCAN+rVV10 converged them, and any other method is a single point on those. RPBE has no dispersion term, so can put a state that dispersion binds, as it does a large adsorbed molecule, far too high. This sort missed our check against the temperatures at which chlorosilanes and TiCl₄ begin to etch fluoride powders, which tests only an order. Over 17 cases, the energy of an atom's whole removal from one flat face in r²SCAN+rVV10 put 28 of 38 like pairs (74%) in the measured order, where the mark was 75% and chance gives 50%. Those cases rest on seven slabs, and no other ligand or sort of surface was tested. With two or more ligands on the atom, one search alone can miss a far lower form. "], "members": [{"member": "GaF₃(01-12) at its fivefold site", "note": "[Ga with 2 OiPr] + iPrOH → [Ga with 3 OiPr] + HF. On the surface GaC₉H₂₁O₃F is held as an anion, with a Bader charge of -0.4. With 3 OiPr, the Ga atom has moved 3.9 Å from its site, and is already partly removed. OiPr is isopropoxide. By a learned potential, the surface with 3 OiPr on its Ga atom and 3 F fewer is metastable by about 1.5 eV. Its own record lists a doubt.", "r²SCAN+rVV10": 0.5, "HSE06-D3(BJ)": 0.39, "rev-vdW-DF2": 0.35, "RPBE": 0.82, "ωB97M-V": 0.43}, {"member": "HfF₄(100)", "note": "[Hf with 3 OiPr] + iPrOH → [Hf with 4 OiPr] + HF. With 4 OiPr, the Hf atom has moved 2.8 Å from its site, and is already partly removed. OiPr is isopropoxide. By a learned potential, the surface with 3 OiPr on its Hf atom and 3 F fewer is metastable by about 0.8 eV.", "r²SCAN+rVV10": 0.33, "HSE06-D3(BJ)": 0.1, "rev-vdW-DF2": 0.02, "RPBE": -0.27, "ωB97M-V": 0.3}, {"member": "InF₃(01-12)", "note": "[In with 2 OiPr] + iPrOH → [In with 3 OiPr] + HF. OiPr is isopropoxide. By a learned potential, the surface with 3 OiPr on its In atom and 3 F fewer is metastable by about 0.6 eV.", "r²SCAN+rVV10": 0.59, "HSE06-D3(BJ)": 0.59, "rev-vdW-DF2": 0.54, "ωB97M-V": 0.52}, {"member": "LaF₃(0001)", "note": "[La with 2 OiPr] + iPrOH → [La with 3 OiPr] + HF. OiPr is isopropoxide.", "r²SCAN+rVV10": 0.45, "HSE06-D3(BJ)": 0.34, "rev-vdW-DF2": 0.46, "RPBE": 1.22, "ωB97M-V": 0.38}, {"member": "LiF(100)", "note": "[surface] + iPrOH → [Li with 1 OiPr] + HF. OiPr is isopropoxide.", "HSE06-D3(BJ)": 0.8, "rev-vdW-DF2": 1.03, "RPBE": 1.5}, {"member": "MgF₂(110)", "note": "[Mg with 1 OiPr] + iPrOH → [Mg with 2 OiPr] + HF. OiPr is isopropoxide. By a learned potential, the surface with 2 OiPr on its Mg atom and 2 F fewer is metastable by about 0.8 eV.", "r²SCAN+rVV10": 1.23, "HSE06-D3(BJ)": 1.14, "rev-vdW-DF2": 1.22, "RPBE": 1.91, "ωB97M-V": 1.16}, {"member": "ScF₃(100) at its fivefold site", "note": "[Sc with 2 OiPr] + iPrOH → [Sc with 3 OiPr] + HF. With 3 OiPr, the Sc atom has moved 3.6 Å from its site, and is already partly removed. OiPr is isopropoxide. By a learned potential, the surface with 3 OiPr on its Sc atom and 3 F fewer is metastable by about 0.7 eV. Its own record lists a doubt.", "r²SCAN+rVV10": 0.74, "HSE06-D3(BJ)": 0.88, "rev-vdW-DF2": 0.79, "RPBE": 1.67, "ωB97M-V": 0.73}, {"member": "SrF₂(111)", "note": "[Sr with 1 OiPr] + iPrOH → [Sr with 2 OiPr] + HF. OiPr is isopropoxide.", "r²SCAN+rVV10": 0.7, "HSE06-D3(BJ)": 0.55, "rev-vdW-DF2": 0.69, "RPBE": 1.2}, {"member": "ZnF₂(110)", "note": "[Zn with 1 OiPr] + iPrOH → [Zn with 2 OiPr] + HF. OiPr is isopropoxide. By a learned potential, the surface with 2 OiPr on its Zn atom and 2 F fewer is metastable by about 0.4 eV.", "r²SCAN+rVV10": 0.55, "HSE06-D3(BJ)": 0.59, "rev-vdW-DF2": 0.45, "RPBE": 1.28, "ωB97M-V": 0.48}, {"member": "fluorinated bixbyite In₂O₃(111), with 3.4 F per nm²", "note": "[In with 2 OiPr] + iPrOH → [In with 3 OiPr] + HF. OiPr is isopropoxide.", "r²SCAN+rVV10": 0.17, "HSE06-D3(BJ)": 0.11, "rev-vdW-DF2": 0.22, "RPBE": 1.06, "ωB97M-V": 0.08}, {"member": "fluorinated monoclinic HfO₂(-111), with 18.3 F per nm²", "note": "[Hf with 3 OiPr] + iPrOH → [Hf with 4 OiPr] + HF. It starts from a rebuilt surface, 1.19 eV below the prepared one in r²SCAN+rVV10, in which the Hf atom has already come out onto the surface, 6.3 Å from its site, and has 6 F as neighbours. An O and an F have also traded sites 8 Å from that atom, which gives 0.2 eV of that gain. With 3 OiPr, 1 of the surface's own O has changed site. That state's energy includes this, on which the methods can differ much. With 3 OiPr, the Hf atom has moved 6.5 Å from its place in the rebuilt surface. With 4 OiPr, 1 of the surface's own O has changed site. That state's energy includes this, on which the methods can differ much. With 4 OiPr, the Hf atom has moved 6.5 Å from its place in the rebuilt surface. OiPr is isopropoxide. The whole face can rebuild to a lower form. Its own record lists a doubt.", "r²SCAN+rVV10": 0.37, "HSE06-D3(BJ)": 0.28, "rev-vdW-DF2": 0.39, "ωB97M-V": 0.22}, {"member": "fluorinated monoclinic ZrO₂(-111), with 18.0 F per nm²", "note": "[Zr with 3 OiPr] + iPrOH → [Zr with 4 OiPr] + HF. It starts from a rebuilt surface, 0.85 eV below the prepared one in r²SCAN+rVV10, in which the Zr atom has already come out onto the surface, 6.4 Å from its site, and has 6 F as neighbours. An O and an F have also traded sites 8 Å from that atom, which gives 0.2 eV of that gain. With 3 OiPr, 1 of the surface's own O has changed site. That state's energy includes this, on which the methods can differ much. With 3 OiPr, the Zr atom has moved 6.6 Å from its place in the rebuilt surface. With 4 OiPr, 1 of the surface's own O has changed site. That state's energy includes this, on which the methods can differ much. With 4 OiPr, the Zr atom has moved 6.6 Å from its place in the rebuilt surface. OiPr is isopropoxide. The whole face can rebuild to a lower form. Its own record lists a doubt.", "r²SCAN+rVV10": 0.36, "HSE06-D3(BJ)": 0.26, "rev-vdW-DF2": 0.38, "ωB97M-V": 0.22}, {"member": "fluorinated rutile SnO₂(110), with 9.3 F per nm²", "note": "[Sn with 3 OiPr] + iPrOH → [Sn with 4 OiPr] + HF. With 3 OiPr, 2 of the surface's own O have changed site. That state's energy includes this, on which the methods can differ much. With 3 OiPr, the Sn atom has moved 2.6 Å from its site, and is already partly removed. With 4 OiPr, 1 of the surface's own O has changed site. That state's energy includes this, on which the methods can differ much. With 4 OiPr, the Sn atom has moved 2.6 Å from its site, and is already partly removed. OiPr is isopropoxide. By a learned potential, the surface with 4 OiPr on its Sn atom and 4 F fewer is metastable by about 3.9 eV. Its own record lists a doubt.", "r²SCAN+rVV10": 1.18, "HSE06-D3(BJ)": 1.23, "rev-vdW-DF2": 1.1, "RPBE": 2.31}, {"member": "fluorinated wurtzite ZnO(10-10), with 11.9 F per nm²", "note": "[Zn with 1 OiPr] + iPrOH → [Zn with 2 OiPr] + HF. OiPr is isopropoxide. The whole face can rebuild to a lower form.", "r²SCAN+rVV10": 0.0, "HSE06-D3(BJ)": -0.03, "rev-vdW-DF2": 0.01, "RPBE": 0.65, "ωB97M-V": -0.04}, {"member": "fluorinated α-Al₂O₃(0001), with 10.2 F per nm²", "note": "[Al with 2 OiPr] + iPrOH → [Al with 3 OiPr] + HF. It starts from a rebuilt surface, 0.97 eV below the prepared one in r²SCAN+rVV10, in which the Al atom has moved 5.5 Å and has 3 F and 3 O as neighbours. OiPr is isopropoxide. Its own record lists a doubt.", "r²SCAN+rVV10": 0.14, "HSE06-D3(BJ)": 0.04, "rev-vdW-DF2": 0.13, "RPBE": 0.89, "ωB97M-V": 0.01}, {"member": "fluorinated α-Al₂O₃(0001), with 15.3 F per nm²", "note": "[Al with 2 OiPr] + iPrOH → [Al with 3 OiPr] + HF. OiPr is isopropoxide. By a learned potential, the surface with 3 OiPr on its Al atom and 3 F fewer is metastable by about 1.1 eV. Its own record lists a doubt.", "r²SCAN+rVV10": 1.55, "HSE06-D3(BJ)": 1.5, "rev-vdW-DF2": 1.54, "RPBE": 2.56, "ωB97M-V": 1.41}, {"member": "fluorinated β-Ga₂O₃(010), with 11.6 F per nm²", "note": "[Ga with 2 OiPr] + iPrOH → [Ga with 3 OiPr] + HF. With 3 OiPr, a ligand is mainly bonded to a neighbouring Ga atom. OiPr is isopropoxide. By a learned potential, the surface with 3 OiPr on its Ga atom and 3 F fewer is metastable by about 0.8 eV. The whole face can rebuild to a lower form.", "r²SCAN+rVV10": 0.52, "HSE06-D3(BJ)": 0.47, "rev-vdW-DF2": 0.46, "RPBE": 1.23, "ωB97M-V": 0.43}, {"member": "α-AlF₃(01-12) at its fivefold site", "note": "[Al with 2 OiPr] + iPrOH → [Al with 3 OiPr] + HF. With 2 OiPr, 1 of the surface's own F has gone to a new site, and that state's energy includes this, on which the methods can differ much. With 3 OiPr, the Al atom has moved 3.3 Å from its site, and is already partly removed. OiPr is isopropoxide. By a learned potential, the surface with 3 OiPr on its Al atom and 3 F fewer is metastable by about 1.1 eV.", "r²SCAN+rVV10": 0.89, "HSE06-D3(BJ)": 0.74, "rev-vdW-DF2": 0.72, "RPBE": 0.94, "ωB97M-V": 0.8}, {"member": "α-AlF₃(01-12) at its sixfold site", "note": "[Al with 2 OiPr] + iPrOH → [Al with 3 OiPr] + HF. With 3 OiPr, the Al atom has moved 3.1 Å from its site, and is already partly removed. OiPr is isopropoxide. By a learned potential, the surface with 3 OiPr on its Al atom and 3 F fewer is metastable by about 0.8 eV.", "r²SCAN+rVV10": 1.14, "HSE06-D3(BJ)": 0.86, "rev-vdW-DF2": 0.79, "RPBE": 0.45, "ωB97M-V": 0.95}, {"member": "α-AlF₃(01-12) with one added AlF₃ unit", "note": "[Al with 2 OiPr] + iPrOH → [Al with 3 OiPr] + HF. OiPr is isopropoxide.", "r²SCAN+rVV10": 0.29, "HSE06-D3(BJ)": 0.25, "rev-vdW-DF2": 0.29, "RPBE": 1.09, "ωB97M-V": 0.19}, {"member": "β-ZrF₄(100)", "note": "[Zr with 3 OiPr] + iPrOH → [Zr with 4 OiPr] + HF. With 3 OiPr, a ligand is mainly bonded to a neighbouring Zr atom. With 4 OiPr, the Zr atom has moved 2.8 Å from its site, and is already partly removed. OiPr is isopropoxide. By a learned potential, the surface with 3 OiPr on its Zr atom and 3 F fewer is metastable by about 0.6 eV.", "r²SCAN+rVV10": 0.37, "HSE06-D3(BJ)": 0.18, "rev-vdW-DF2": 0.08, "RPBE": -0.2, "ωB97M-V": 0.36}, {"member": "β-ZrF₄(100) with one added ZrF₄ unit", "note": "[Zr with 3 OiPr] + iPrOH → [Zr with 4 OiPr] + HF. It starts from a rebuilt surface, 0.06 eV below the prepared one in r²SCAN+rVV10, in which the Zr atom has 6 F as neighbours. HSE06-D3(BJ), rev-vdW-DF2 and above all RPBE put the prepared surface below the rebuilt one, which shifts their values wherever only one side is rebuilt. With 3 OiPr, the Zr atom has moved 2.9 Å from its place in the rebuilt surface. With 4 OiPr, the Zr atom has moved 2.9 Å from its place in the rebuilt surface. OiPr is isopropoxide. By a learned potential, the surface with 4 OiPr on its Zr atom and 4 F fewer is metastable by about 0.2 eV.", "r²SCAN+rVV10": 0.3, "HSE06-D3(BJ)": 0.22, "rev-vdW-DF2": 0.28, "ωB97M-V": 0.22}]}, {"quantity": "the energy for the atom to leave with its ligands, in eV", "methods_and_checks": ["A model of a step in thermal atomic layer etching. Materials and reagents are varied systematically, so this pair needn't be a known or workable etch. Each value is the energy of its equation's right side less the left, so a large positive one is a very unfavourable step. What isn't in square brackets is a gas. Each gas is the one written molecule, though some would condense or form dimers, as those of Al and Ga do strongly. Plane-wave PAW DFT, with no zero-point terms. Learned potentials proposed the structures, r²SCAN+rVV10 converged them, and any other method is a single point on those. RPBE has no dispersion term, so can put a state that dispersion binds, as it does a large adsorbed molecule, far too high. This sort missed our check against the temperatures at which chlorosilanes and TiCl₄ begin to etch fluoride powders, which tests only an order. Over 17 cases, the energy of an atom's whole removal from one flat face in r²SCAN+rVV10 put 28 of 38 like pairs (74%) in the measured order, where the mark was 75% and chance gives 50%. Those cases rest on seven slabs, and no other ligand or sort of surface was tested. With two or more ligands on the atom, one search alone can miss a far lower form. "], "members": [{"member": "GaF₃(01-12) at its fivefold site", "note": "[Ga with 3 OiPr] → [vacancy] + Ga(OiPr)₃. On the surface GaC₉H₂₁O₃F is held as an anion, with a Bader charge of -0.4. With 3 OiPr, the Ga atom has moved 3.9 Å from its site, and is already partly removed. By a learned potential, the surface with 3 OiPr on its Ga atom and 3 F fewer is metastable by about 1.5 eV. In r²SCAN+rVV10 the vacancy can heal by 1.1 eV. Its own record lists a doubt.", "r²SCAN+rVV10": 4.92, "HSE06-D3(BJ)": 4.36, "rev-vdW-DF2": 3.98, "RPBE": 0.94, "ωB97M-V": 4.89}, {"member": "HfF₄(100)", "note": "[Hf with 4 OiPr] → [vacancy] + Hf(OiPr)₄. With 4 OiPr, the Hf atom has moved 2.8 Å from its site, and is already partly removed. By a learned potential, the surface with 4 OiPr on its Hf atom and 4 F fewer is metastable by about 0.2 eV.", "r²SCAN+rVV10": 4.43, "HSE06-D3(BJ)": 4.07, "rev-vdW-DF2": 3.61, "RPBE": 0.53, "ωB97M-V": 4.54}, {"member": "InF₃(01-12)", "note": "[In with 3 OiPr] → [vacancy] + In(OiPr)₃. By a learned potential, the surface with 3 OiPr on its In atom and 3 F fewer is metastable by about 0.6 eV.", "r²SCAN+rVV10": 4.87, "HSE06-D3(BJ)": 4.44, "rev-vdW-DF2": 3.84, "RPBE": 0.81, "ωB97M-V": 4.87}, {"member": "LaF₃(0001)", "note": "[La with 3 OiPr] → [vacancy] + La(OiPr)₃.", "r²SCAN+rVV10": 7.03, "HSE06-D3(BJ)": 6.75, "rev-vdW-DF2": 5.91, "RPBE": 1.83, "ωB97M-V": 7.41}, {"member": "LiF(100)", "note": "[Li with 1 OiPr] → [vacancy] + Li(OiPr).", "r²SCAN+rVV10": 3.88, "HSE06-D3(BJ)": 4.11, "rev-vdW-DF2": 3.44, "RPBE": 2.47, "ωB97M-V": 3.81}, {"member": "MgF₂(110)", "note": "[Mg with 2 OiPr] → [vacancy] + Mg(OiPr)₂. By a learned potential, the surface with 2 OiPr on its Mg atom and 2 F fewer is metastable by about 0.8 eV. In r²SCAN+rVV10 the vacancy can heal by 1.0 eV.", "r²SCAN+rVV10": 5.97, "HSE06-D3(BJ)": 5.8, "rev-vdW-DF2": 5.13, "RPBE": 2.78, "ωB97M-V": 5.82}, {"member": "ScF₃(100) at its fivefold site", "note": "[Sc with 3 OiPr] → [vacancy] + Sc(OiPr)₃. With 3 OiPr, the Sc atom has moved 3.6 Å from its site, and is already partly removed. By a learned potential, the surface with 3 OiPr on its Sc atom and 3 F fewer is metastable by about 0.7 eV. In r²SCAN+rVV10 the vacancy can heal by 0.5 eV. Its own record lists a doubt.", "r²SCAN+rVV10": 5.23, "HSE06-D3(BJ)": 5.34, "rev-vdW-DF2": 4.68, "RPBE": 2.46, "ωB97M-V": 5.28}, {"member": "SrF₂(111)", "note": "[Sr with 2 OiPr] → [vacancy] + Sr(OiPr)₂.", "r²SCAN+rVV10": 6.78, "HSE06-D3(BJ)": 6.85, "rev-vdW-DF2": 6.19, "RPBE": 4.2, "ωB97M-V": 6.91}, {"member": "ZnF₂(110)", "note": "[Zn with 2 OiPr] → [vacancy] + Zn(OiPr)₂. By a learned potential, the surface with 2 OiPr on its Zn atom and 2 F fewer is metastable by about 0.4 eV. In r²SCAN+rVV10 the vacancy can heal by 0.7 eV.", "r²SCAN+rVV10": 4.41, "HSE06-D3(BJ)": 3.87, "rev-vdW-DF2": 3.53, "RPBE": 0.89, "ωB97M-V": 4.38}, {"member": "fluorinated bixbyite In₂O₃(111), with 3.4 F per nm²", "note": "[In with 3 OiPr] → [vacancy] + In(OiPr)₃.", "r²SCAN+rVV10": 7.44, "HSE06-D3(BJ)": 7.15, "rev-vdW-DF2": 6.21, "RPBE": 2.78, "ωB97M-V": 7.73}, {"member": "fluorinated monoclinic HfO₂(-111), with 18.3 F per nm²", "note": "[Hf with 4 OiPr] → [vacancy] + Hf(OiPr)₄. It starts from a rebuilt surface, 1.19 eV below the prepared one in r²SCAN+rVV10, in which the Hf atom has already come out onto the surface, 6.3 Å from its site, and has 6 F as neighbours. An O and an F have also traded sites 8 Å from that atom, which gives 0.2 eV of that gain. With 4 OiPr, 1 of the surface's own O has changed site. That state's energy includes this, on which the methods can differ much. With 4 OiPr, the Hf atom has moved 6.5 Å from its place in the rebuilt surface. The whole face can rebuild to a lower form. Its own record lists a doubt.", "r²SCAN+rVV10": 4.49, "HSE06-D3(BJ)": 4.17, "rev-vdW-DF2": 3.39, "ωB97M-V": 4.82}, {"member": "fluorinated monoclinic ZrO₂(-111), with 18.0 F per nm²", "note": "[Zr with 4 OiPr] → [vacancy] + Zr(OiPr)₄. It starts from a rebuilt surface, 0.85 eV below the prepared one in r²SCAN+rVV10, in which the Zr atom has already come out onto the surface, 6.4 Å from its site, and has 6 F as neighbours. An O and an F have also traded sites 8 Å from that atom, which gives 0.2 eV of that gain. With 4 OiPr, 1 of the surface's own O has changed site. That state's energy includes this, on which the methods can differ much. With 4 OiPr, the Zr atom has moved 6.6 Å from its place in the rebuilt surface. The whole face can rebuild to a lower form. Its own record lists a doubt.", "r²SCAN+rVV10": 4.34, "HSE06-D3(BJ)": 4.15, "rev-vdW-DF2": 3.38, "ωB97M-V": 4.66}, {"member": "fluorinated rutile SnO₂(110), with 9.3 F per nm²", "note": "[Sn with 4 OiPr] → [vacancy] + Sn(OiPr)₄. With 4 OiPr, 1 of the surface's own O has changed site. That state's energy includes this, on which the methods can differ much. With 4 OiPr, the Sn atom has moved 2.6 Å from its site, and is already partly removed. By a learned potential, the surface with 4 OiPr on its Sn atom and 4 F fewer is metastable by about 3.9 eV. Its own record lists a doubt.", "r²SCAN+rVV10": 3.35, "HSE06-D3(BJ)": 3.26, "rev-vdW-DF2": 2.6, "RPBE": -0.88, "ωB97M-V": 3.49}, {"member": "fluorinated wurtzite ZnO(10-10), with 11.9 F per nm²", "note": "[Zn with 2 OiPr] → [vacancy] + Zn(OiPr)₂. Around the vacancy, 1 of the surface's own O has changed site. That state's energy includes this, on which the methods can differ much. The whole face can rebuild to a lower form.", "r²SCAN+rVV10": 3.66, "HSE06-D3(BJ)": 3.54, "rev-vdW-DF2": 3.08, "RPBE": 1.27, "ωB97M-V": 3.71}, {"member": "fluorinated α-Al₂O₃(0001), with 10.2 F per nm²", "note": "[Al with 3 OiPr] → [vacancy] + Al(OiPr)₃. It starts from a rebuilt surface, 0.97 eV below the prepared one in r²SCAN+rVV10, in which the Al atom has moved 5.5 Å and has 3 F and 3 O as neighbours. Its own record lists a doubt.", "r²SCAN+rVV10": 6.8, "HSE06-D3(BJ)": 6.83, "rev-vdW-DF2": 6.13, "RPBE": 3.47, "ωB97M-V": 6.87}, {"member": "fluorinated α-Al₂O₃(0001), with 15.3 F per nm²", "note": "[Al with 3 OiPr] → [vacancy] + Al(OiPr)₃. By a learned potential, the surface with 3 OiPr on its Al atom and 3 F fewer is metastable by about 1.1 eV. Its own record lists a doubt.", "r²SCAN+rVV10": 3.56, "HSE06-D3(BJ)": 3.47, "rev-vdW-DF2": 2.68, "RPBE": -1.11, "ωB97M-V": 3.7}, {"member": "fluorinated β-Ga₂O₃(010), with 11.6 F per nm²", "note": "[Ga with 3 OiPr] → [vacancy] + Ga(OiPr)₃. With 3 OiPr, a ligand is mainly bonded to a neighbouring Ga atom. By a learned potential, the surface with 3 OiPr on its Ga atom and 3 F fewer is metastable by about 0.8 eV. In r²SCAN+rVV10 the vacancy can heal by 1.2 eV. The whole face can rebuild to a lower form.", "r²SCAN+rVV10": 5.67, "HSE06-D3(BJ)": 5.13, "rev-vdW-DF2": 4.65, "RPBE": 1.22, "ωB97M-V": 5.78}, {"member": "α-AlF₃(01-12) at its fivefold site", "note": "[Al with 3 OiPr] → [vacancy] + Al(OiPr)₃. With 3 OiPr, the Al atom has moved 3.3 Å from its site, and is already partly removed. By a learned potential, the surface with 3 OiPr on its Al atom and 3 F fewer is metastable by about 1.1 eV. In r²SCAN+rVV10 the vacancy can heal by 0.7 eV.", "r²SCAN+rVV10": 5.36, "HSE06-D3(BJ)": 4.93, "rev-vdW-DF2": 4.58, "RPBE": 1.78, "ωB97M-V": 5.32}, {"member": "α-AlF₃(01-12) at its sixfold site", "note": "[Al with 3 OiPr] → [vacancy] + Al(OiPr)₃. With 3 OiPr, the Al atom has moved 3.1 Å from its site, and is already partly removed. By a learned potential, the surface with 3 OiPr on its Al atom and 3 F fewer is metastable by about 0.8 eV. In r²SCAN+rVV10 the vacancy can heal by 0.8 eV.", "r²SCAN+rVV10": 5.76, "HSE06-D3(BJ)": 5.42, "rev-vdW-DF2": 5.03, "RPBE": 2.71, "ωB97M-V": 5.7}, {"member": "α-AlF₃(01-12) with one added AlF₃ unit", "note": "[Al with 3 OiPr] → [vacancy] + Al(OiPr)₃.", "r²SCAN+rVV10": 4.95, "HSE06-D3(BJ)": 4.59, "rev-vdW-DF2": 4.2, "RPBE": 1.34, "ωB97M-V": 4.94}, {"member": "β-ZrF₄(100)", "note": "[Zr with 4 OiPr] → [vacancy] + Zr(OiPr)₄. With 4 OiPr, the Zr atom has moved 2.8 Å from its site, and is already partly removed. By a learned potential, the surface with 4 OiPr on its Zr atom and 4 F fewer is metastable by about 0.4 eV.", "r²SCAN+rVV10": 4.26, "HSE06-D3(BJ)": 3.93, "rev-vdW-DF2": 3.49, "RPBE": 0.37, "ωB97M-V": 4.31}, {"member": "β-ZrF₄(100) with one added ZrF₄ unit", "note": "[Zr with 4 OiPr] → [vacancy] + Zr(OiPr)₄. It starts from a rebuilt surface, 0.06 eV below the prepared one in r²SCAN+rVV10, in which the Zr atom has 6 F as neighbours. HSE06-D3(BJ), rev-vdW-DF2 and above all RPBE put the prepared surface below the rebuilt one, which shifts their values wherever only one side is rebuilt. With 4 OiPr, the Zr atom has moved 2.9 Å from its place in the rebuilt surface. By a learned potential, the surface with 4 OiPr on its Zr atom and 4 F fewer is metastable by about 0.2 eV.", "r²SCAN+rVV10": 3.55, "HSE06-D3(BJ)": 3.07, "rev-vdW-DF2": 2.72, "ωB97M-V": 3.58}]}, {"quantity": "the energy of the whole removal from this site, in eV", "methods_and_checks": ["A model of a step in thermal atomic layer etching. Materials and reagents are varied systematically, so this pair needn't be a known or workable etch. Each value is the energy of its equation's right side less the left, so a large positive one is a very unfavourable step. What isn't in square brackets is a gas. Each gas is the one written molecule, though some would condense or form dimers, as those of Al and Ga do strongly. Plane-wave PAW DFT, with no zero-point terms. Learned potentials proposed the structures, r²SCAN+rVV10 converged them, and any other method is a single point on those. RPBE has no dispersion term, so can put a state that dispersion binds, as it does a large adsorbed molecule, far too high. This sort missed our check against the temperatures at which chlorosilanes and TiCl₄ begin to etch fluoride powders, which tests only an order. Over 17 cases, the energy of an atom's whole removal from one flat face in r²SCAN+rVV10 put 28 of 38 like pairs (74%) in the measured order, where the mark was 75% and chance gives 50%. Those cases rest on seven slabs, and no other ligand or sort of surface was tested. With two or more ligands on the atom, one search alone can miss a far lower form. "], "members": [{"member": "GaF₃(01-12) at its fivefold site", "note": "[surface] + 3 iPrOH → [vacancy] + Ga(OiPr)₃ + 3 HF. In r²SCAN+rVV10 the vacancy can heal by 1.1 eV. Its own record lists a doubt.", "r²SCAN+rVV10": 5.42, "HSE06-D3(BJ)": 4.87, "rev-vdW-DF2": 4.33, "RPBE": 3.28, "ωB97M-V": 5.2}, {"member": "HfF₄(100)", "note": "[surface] + 4 iPrOH → [vacancy] + Hf(OiPr)₄ + 4 HF.", "r²SCAN+rVV10": 5.42, "HSE06-D3(BJ)": 4.77, "rev-vdW-DF2": 4.36, "RPBE": 3.02, "ωB97M-V": 5.32}, {"member": "InF₃(01-12)", "note": "[surface] + 3 iPrOH → [vacancy] + In(OiPr)₃ + 3 HF.", "r²SCAN+rVV10": 5.63, "HSE06-D3(BJ)": 5.15, "rev-vdW-DF2": 4.54, "RPBE": 3.67, "ωB97M-V": 5.48}, {"member": "LaF₃(0001)", "note": "[surface] + 3 iPrOH → [vacancy] + La(OiPr)₃ + 3 HF.", "r²SCAN+rVV10": 8.24, "HSE06-D3(BJ)": 7.64, "rev-vdW-DF2": 7.15, "RPBE": 5.18, "ωB97M-V": 8.41}, {"member": "LiF(100)", "note": "[surface] + iPrOH → [vacancy] + Li(OiPr) + HF.", "r²SCAN+rVV10": 4.89, "HSE06-D3(BJ)": 4.91, "rev-vdW-DF2": 4.48, "RPBE": 3.97, "ωB97M-V": 4.79}, {"member": "MgF₂(110)", "note": "[surface] + 2 iPrOH → [vacancy] + Mg(OiPr)₂ + 2 HF. In r²SCAN+rVV10 the vacancy can heal by 1.0 eV.", "r²SCAN+rVV10": 7.54, "HSE06-D3(BJ)": 7.22, "rev-vdW-DF2": 6.75, "RPBE": 5.81, "ωB97M-V": 7.27}, {"member": "ScF₃(100) at its fivefold site", "note": "[surface] + 3 iPrOH → [vacancy] + Sc(OiPr)₃ + 3 HF. In r²SCAN+rVV10 the vacancy can heal by 0.5 eV. Its own record lists a doubt.", "r²SCAN+rVV10": 6.65, "HSE06-D3(BJ)": 6.98, "rev-vdW-DF2": 6.3, "RPBE": 6.34, "ωB97M-V": 6.64}, {"member": "SrF₂(111)", "note": "[surface] + 2 iPrOH → [vacancy] + Sr(OiPr)₂ + 2 HF.", "r²SCAN+rVV10": 8.2, "HSE06-D3(BJ)": 7.97, "rev-vdW-DF2": 7.58, "RPBE": 6.52, "ωB97M-V": 8.25}, {"member": "ZnF₂(110)", "note": "[surface] + 2 iPrOH → [vacancy] + Zn(OiPr)₂ + 2 HF. In r²SCAN+rVV10 the vacancy can heal by 0.7 eV.", "r²SCAN+rVV10": 4.62, "HSE06-D3(BJ)": 4.21, "rev-vdW-DF2": 3.68, "RPBE": 2.66, "ωB97M-V": 4.53}, {"member": "fluorinated bixbyite In₂O₃(111), with 3.4 F per nm²", "note": "[surface] + 3 iPrOH → [vacancy] + In(OiPr)₃ + 3 HF.", "r²SCAN+rVV10": 7.42, "HSE06-D3(BJ)": 6.91, "rev-vdW-DF2": 6.23, "RPBE": 5.06, "ωB97M-V": 7.48}, {"member": "fluorinated monoclinic HfO₂(-111), with 18.3 F per nm²", "note": "[surface] + 4 iPrOH → [vacancy] + Hf(OiPr)₄ + 4 HF. It starts from a rebuilt surface, 1.19 eV below the prepared one in r²SCAN+rVV10, in which the Hf atom has already come out onto the surface, 6.3 Å from its site, and has 6 F as neighbours. An O and an F have also traded sites 8 Å from that atom, which gives 0.2 eV of that gain. The whole face can rebuild to a lower form. Its own record lists a doubt.", "r²SCAN+rVV10": 4.55, "HSE06-D3(BJ)": 4.13, "rev-vdW-DF2": 3.86, "RPBE": 3.24, "ωB97M-V": 4.5}, {"member": "fluorinated monoclinic ZrO₂(-111), with 18.0 F per nm²", "note": "[surface] + 4 iPrOH → [vacancy] + Zr(OiPr)₄ + 4 HF. It starts from a rebuilt surface, 0.85 eV below the prepared one in r²SCAN+rVV10, in which the Zr atom has already come out onto the surface, 6.4 Å from its site, and has 6 F as neighbours. An O and an F have also traded sites 8 Å from that atom, which gives 0.2 eV of that gain. The whole face can rebuild to a lower form. Its own record lists a doubt.", "r²SCAN+rVV10": 4.5, "HSE06-D3(BJ)": 4.03, "rev-vdW-DF2": 3.81, "RPBE": 3.11, "ωB97M-V": 4.41}, {"member": "fluorinated rutile SnO₂(110), with 9.3 F per nm²", "note": "[surface] + 4 iPrOH → [vacancy] + Sn(OiPr)₄ + 4 HF. Its own record lists a doubt.", "r²SCAN+rVV10": 6.95, "HSE06-D3(BJ)": 6.61, "rev-vdW-DF2": 5.57, "RPBE": 4.26, "ωB97M-V": 6.89}, {"member": "fluorinated wurtzite ZnO(10-10), with 11.9 F per nm²", "note": "[surface] + 2 iPrOH → [vacancy] + Zn(OiPr)₂ + 2 HF. Around the vacancy, 1 of the surface's own O has changed site. That state's energy includes this, on which the methods can differ much. The whole face can rebuild to a lower form.", "r²SCAN+rVV10": 3.36, "HSE06-D3(BJ)": 3.21, "rev-vdW-DF2": 2.8, "RPBE": 2.24, "ωB97M-V": 3.35}, {"member": "fluorinated α-Al₂O₃(0001), with 10.2 F per nm²", "note": "[surface] + 3 iPrOH → [vacancy] + Al(OiPr)₃ + 3 HF. It starts from a rebuilt surface, 0.97 eV below the prepared one in r²SCAN+rVV10, in which the Al atom has moved 5.5 Å and has 3 F and 3 O as neighbours. Its own record lists a doubt.", "r²SCAN+rVV10": 5.95, "HSE06-D3(BJ)": 5.67, "rev-vdW-DF2": 5.31, "RPBE": 4.62, "ωB97M-V": 5.71}, {"member": "fluorinated α-Al₂O₃(0001), with 15.3 F per nm²", "note": "[surface] + 3 iPrOH → [vacancy] + Al(OiPr)₃ + 3 HF. Its own record lists a doubt.", "r²SCAN+rVV10": 6.35, "HSE06-D3(BJ)": 5.99, "rev-vdW-DF2": 5.43, "RPBE": 4.2, "ωB97M-V": 6.08}, {"member": "fluorinated β-Ga₂O₃(010), with 11.6 F per nm²", "note": "[surface] + 3 iPrOH → [vacancy] + Ga(OiPr)₃ + 3 HF. In r²SCAN+rVV10 the vacancy can heal by 1.2 eV. The whole face can rebuild to a lower form.", "r²SCAN+rVV10": 5.64, "HSE06-D3(BJ)": 4.99, "rev-vdW-DF2": 4.58, "RPBE": 3.21, "ωB97M-V": 5.55}, {"member": "α-AlF₃(01-12) at its fivefold site", "note": "[surface] + 3 iPrOH → [vacancy] + Al(OiPr)₃ + 3 HF. In r²SCAN+rVV10 the vacancy can heal by 0.7 eV.", "r²SCAN+rVV10": 7.18, "HSE06-D3(BJ)": 6.62, "rev-vdW-DF2": 6.18, "RPBE": 4.99, "ωB97M-V": 6.88}, {"member": "α-AlF₃(01-12) at its sixfold site", "note": "[surface] + 3 iPrOH → [vacancy] + Al(OiPr)₃ + 3 HF. In r²SCAN+rVV10 the vacancy can heal by 0.8 eV.", "r²SCAN+rVV10": 7.25, "HSE06-D3(BJ)": 6.69, "rev-vdW-DF2": 6.24, "RPBE": 5.07, "ωB97M-V": 6.94}, {"member": "α-AlF₃(01-12) with one added AlF₃ unit", "note": "[surface] + 3 iPrOH → [vacancy] + Al(OiPr)₃ + 3 HF.", "r²SCAN+rVV10": 5.0, "HSE06-D3(BJ)": 4.58, "rev-vdW-DF2": 4.28, "RPBE": 3.57, "ωB97M-V": 4.73}, {"member": "β-ZrF₄(100)", "note": "[surface] + 4 iPrOH → [vacancy] + Zr(OiPr)₄ + 4 HF.", "r²SCAN+rVV10": 5.29, "HSE06-D3(BJ)": 4.67, "rev-vdW-DF2": 4.28, "RPBE": 2.87, "ωB97M-V": 5.2}, {"member": "β-ZrF₄(100) with one added ZrF₄ unit", "note": "[surface] + 4 iPrOH → [vacancy] + Zr(OiPr)₄ + 4 HF. It starts from a rebuilt surface, 0.06 eV below the prepared one in r²SCAN+rVV10, in which the Zr atom has 6 F as neighbours. HSE06-D3(BJ), rev-vdW-DF2 and above all RPBE put the prepared surface below the rebuilt one, which shifts their values wherever only one side is rebuilt.", "r²SCAN+rVV10": 3.94, "HSE06-D3(BJ)": 3.1, "rev-vdW-DF2": 2.92, "ωB97M-V": 3.83}]}, {"quantity": "the energy of the whole removal from the bulk crystal, in eV", "methods_and_checks": ["A model of a step in thermal atomic layer etching. Materials and reagents are varied systematically, so this pair needn't be a known or workable etch. Each value is the energy of its equation's right side less the left, so a large positive one is a very unfavourable step. What isn't in square brackets is a gas. Each gas is the one written molecule, though some would condense or form dimers, as those of Al and Ga do strongly. Plane-wave PAW DFT, with no zero-point terms. Learned potentials proposed the structures, r²SCAN+rVV10 converged them, and any other method is a single point on those. RPBE has no dispersion term, so can put a state that dispersion binds, as it does a large adsorbed molecule, far too high. This sort missed our check against the temperatures at which chlorosilanes and TiCl₄ begin to etch fluoride powders, which tests only an order. Over 17 cases, the energy of an atom's whole removal from one flat face in r²SCAN+rVV10 put 28 of 38 like pairs (74%) in the measured order, where the mark was 75% and chance gives 50%. Those cases rest on seven slabs, and no other ligand or sort of surface was tested. With two or more ligands on the atom, one search alone can miss a far lower form. "], "members": [{"member": "GaF₃(01-12) at its fivefold site", "note": "[Ga's share of the crystal] + 3 iPrOH → Ga(OiPr)₃ + 3 HF. It doesn't depend on the face. Its own record lists a doubt.", "r²SCAN+rVV10": 3.59, "HSE06-D3(BJ)": 3.17, "rev-vdW-DF2": 2.81, "RPBE": 2.14, "ωB97M-V": 3.4}, {"member": "HfF₄(100)", "note": "[Hf's share of the crystal] + 4 iPrOH → Hf(OiPr)₄ + 4 HF. It doesn't depend on the face.", "r²SCAN+rVV10": 4.5, "HSE06-D3(BJ)": 3.92, "rev-vdW-DF2": 3.65, "RPBE": 2.7, "ωB97M-V": 4.41}, {"member": "InF₃(01-12)", "note": "[In's share of the crystal] + 3 iPrOH → In(OiPr)₃ + 3 HF. It doesn't depend on the face.", "r²SCAN+rVV10": 4.44, "HSE06-D3(BJ)": 4.07, "rev-vdW-DF2": 3.63, "RPBE": 3.13, "ωB97M-V": 4.31}, {"member": "LaF₃(0001)", "note": "[La's share of the crystal] + 3 iPrOH → La(OiPr)₃ + 3 HF. It doesn't depend on the face.", "r²SCAN+rVV10": 6.51, "HSE06-D3(BJ)": 6.17, "rev-vdW-DF2": 5.76, "RPBE": 4.52, "ωB97M-V": 6.64}, {"member": "LiF(100)", "note": "[Li's share of the crystal] + iPrOH → Li(OiPr) + HF. It doesn't depend on the face.", "r²SCAN+rVV10": 3.73, "HSE06-D3(BJ)": 3.81, "rev-vdW-DF2": 3.42, "RPBE": 3.05, "ωB97M-V": 3.65}, {"member": "MgF₂(110)", "note": "[Mg's share of the crystal] + 2 iPrOH → Mg(OiPr)₂ + 2 HF. It doesn't depend on the face.", "r²SCAN+rVV10": 5.7, "HSE06-D3(BJ)": 5.5, "rev-vdW-DF2": 5.15, "RPBE": 4.48, "ωB97M-V": 5.49}, {"member": "ScF₃(100) at its fivefold site", "note": "[Sc's share of the crystal] + 3 iPrOH → Sc(OiPr)₃ + 3 HF. It doesn't depend on the face. Its own record lists a doubt.", "r²SCAN+rVV10": 5.37, "HSE06-D3(BJ)": 5.15, "rev-vdW-DF2": 4.79, "RPBE": 4.24, "ωB97M-V": 5.34}, {"member": "SrF₂(111)", "note": "[Sr's share of the crystal] + 2 iPrOH → Sr(OiPr)₂ + 2 HF. It doesn't depend on the face.", "r²SCAN+rVV10": 6.04, "HSE06-D3(BJ)": 5.9, "rev-vdW-DF2": 5.56, "RPBE": 4.76, "ωB97M-V": 6.01}, {"member": "ZnF₂(110)", "note": "[Zn's share of the crystal] + 2 iPrOH → Zn(OiPr)₂ + 2 HF. It doesn't depend on the face.", "r²SCAN+rVV10": 3.45, "HSE06-D3(BJ)": 3.2, "rev-vdW-DF2": 2.75, "RPBE": 2.11, "ωB97M-V": 3.4}, {"member": "α-AlF₃(01-12) at its fivefold site", "note": "[Al's share of the crystal] + 3 iPrOH → Al(OiPr)₃ + 3 HF. It doesn't depend on the face.", "r²SCAN+rVV10": 4.92, "HSE06-D3(BJ)": 4.52, "rev-vdW-DF2": 4.25, "RPBE": 3.57, "ωB97M-V": 4.67}, {"member": "α-AlF₃(01-12) at its sixfold site", "note": "[Al's share of the crystal] + 3 iPrOH → Al(OiPr)₃ + 3 HF. It doesn't depend on the face.", "r²SCAN+rVV10": 4.92, "HSE06-D3(BJ)": 4.52, "rev-vdW-DF2": 4.25, "RPBE": 3.57, "ωB97M-V": 4.67}, {"member": "α-AlF₃(01-12) with one added AlF₃ unit", "note": "[Al's share of the crystal] + 3 iPrOH → Al(OiPr)₃ + 3 HF. It doesn't depend on the face.", "r²SCAN+rVV10": 4.92, "HSE06-D3(BJ)": 4.52, "rev-vdW-DF2": 4.25, "RPBE": 3.57, "ωB97M-V": 4.67}, {"member": "β-ZrF₄(100)", "note": "[Zr's share of the crystal] + 4 iPrOH → Zr(OiPr)₄ + 4 HF. It doesn't depend on the face.", "r²SCAN+rVV10": 4.43, "HSE06-D3(BJ)": 3.85, "rev-vdW-DF2": 3.6, "RPBE": 2.59, "ωB97M-V": 4.33}, {"member": "β-ZrF₄(100) with one added ZrF₄ unit", "note": "[Zr's share of the crystal] + 4 iPrOH → Zr(OiPr)₄ + 4 HF. It doesn't depend on the face.", "r²SCAN+rVV10": 4.43, "HSE06-D3(BJ)": 3.85, "rev-vdW-DF2": 3.6, "RPBE": 2.59, "ωB97M-V": 4.33}], "agreement": {"margin": 0.03, "all methods but RPBE": {"on_each_member's_sign": {"agree": 14, "disagree": 0}, "on_each_pair's_order": {"agree": 83, "disagree": 1, "too_close_to_tell": 7}}, "all methods": {"on_each_member's_sign": {"agree": 14, "disagree": 0}, "on_each_pair's_order": {"agree": 79, "disagree": 5, "too_close_to_tell": 7}}, "HSE06-D3(BJ) against r²SCAN+rVV10": {"on_each_member's_sign": {"agree": 14, "disagree": 0}, "on_each_pair's_order": {"agree": 83, "disagree": 1, "too_close_to_tell": 7}, "mean_difference": -0.343, "mean_absolute_difference_as_percent_of_the_mean_size": 7.4, "mean_absolute_difference_in_changes_between_members_as_percent_of_their_mean_size": 20.1}, "rev-vdW-DF2 against r²SCAN+rVV10": {"on_each_member's_sign": {"agree": 14, "disagree": 0}, "on_each_pair's_order": {"agree": 84, "disagree": 0, "too_close_to_tell": 7}, "mean_difference": -0.677, "mean_absolute_difference_as_percent_of_the_mean_size": 14.2, "mean_absolute_difference_in_changes_between_members_as_percent_of_their_mean_size": 16.6}, "ωB97M-V against r²SCAN+rVV10": {"on_each_member's_sign": {"agree": 14, "disagree": 0}, "on_each_pair's_order": {"agree": 84, "disagree": 0, "too_close_to_tell": 7}, "mean_difference": -0.116, "mean_absolute_difference_as_percent_of_the_mean_size": 2.8, "mean_absolute_difference_in_changes_between_members_as_percent_of_their_mean_size": 11.7}, "RPBE against r²SCAN+rVV10": {"on_each_member's_sign": {"agree": 14, "disagree": 0}, "on_each_pair's_order": {"agree": 79, "disagree": 5, "too_close_to_tell": 7}, "mean_difference": -1.42, "mean_absolute_difference_as_percent_of_the_mean_size": 29.8, "mean_absolute_difference_in_changes_between_members_as_percent_of_their_mean_size": 36.5}}}]}